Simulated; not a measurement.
{"formula": "TbTaO4", "space_group": "C2/c", "property": "point defect", "of": {"defect": "interstitial Tb"}, "method": {"name": "HSE06 supercell at one k-point, with the atoms held where r²SCAN left them after a search in PBEsol, and corrected for its size, with the 4f electrons of Tb held in the core, as many as Tb³⁺ has", "program": "VASP 6.6.1, with our DFT code for the band gap and the permittivities, and pydefect 0.10.1 for the correction", "known_error": "This sort of defect wasn't checked systematically, but donors' levels deeper than 0.1 eV were 0.3 eV from measured ones on average, and anion vacancies' 0.5 eV; any level at which the 4f shell of Tb gains or loses an electron is missing, and so is any charge that needs one."}, "notes": ["Charges from +3 to −3 were calculated, in a supercell of 60 atoms whose images lie 9.9 Å apart. There, at one mean-value k-point, away from Γ, VASP relaxed 16 defect structures with PBEsol, and then, with r²SCAN, the best at each charge that the defect held. A relaxation stops, often at its first step in the second functional, once it is predicted to gain under 4 meV more in the first or 8 meV in the second, and that gain is counted. One that runs out of steps may have up to 50 meV left. The size correction (after Kumagai and Oba) uses a static permittivity of 13 to 30 by axis.", "Each charge's spin was chosen at a k-point that splits degenerate levels, and in PBEsol unless another came close there, so a higher one may be the true one. Only its likeliest places were calculated, so a lower one may have been missed. Only the nearest neighbours are listed, so longer bonds may be left out.", "In such a compound of Ta, HSE06's gap may be too wide as well as too narrow, and the levels' depths err with it.", "The remaining notes are on the crystal's structure and ground state.", "Tb is calculated as trivalent, with its 4f electrons held in the core, so their moment and levels are left out. Its PAW file is pslibrary's, regenerated with an added f projector that was set by agreement with VASP.", "Tb's filled 4f level can really lie above the anions' bands, and narrow the gap greatly.", "The gap in r²SCAN is usually too narrow, unless a real 4f level lies inside it.", "The ground state's values with spin–orbit coupling are our DFT code's without it, plus the changes that VASP finds in r²SCAN, since our DFT code can't add it with our PAW files that hold 4f electrons in the core."], "caution": "Some of these results are doubtful; see the notes after them.", "structure": {"cell": {"a": 7.01, "b": 10.995, "c": 5.07, "beta": 130.61}, "sites": [["Tb", "4e", 0, 0.1313, 0.25], ["Ta", "4e", 0, 0.6017, 0.25], ["O", "8f", 0.1564, 0.2905, 0.6602], ["O", "8f", 0.2421, 0.4686, 0.21]], "relaxed_in": "r²SCAN", "starting_structure": "a calculated one from the Materials Project"}, "values": {"host_band_gap_eV": 5.71, "stable_charges": null, "transition_levels": [{"charges": "+3/+2", "above_valence_band_eV": 3.77, "below_conduction_band_eV": 1.94}, {"charges": "+2/+1", "above_valence_band_eV": 4.12, "below_conduction_band_eV": 1.58}, {"charges": "+1/0", "above_valence_band_eV": 4.7, "below_conduction_band_eV": 1.01}, {"charges": "0/-1", "above_valence_band_eV": null, "below_conduction_band_eV": null}, {"charges": "-1/-3", "above_valence_band_eV": null, "below_conduction_band_eV": null}]}, "ground_state": {"method": "r²SCAN", "program": "our DFT code", "energy_above_hull_meV_per_atom": 0, "magnetic_order_without_4f_moments": "none"}, "notes_on_the_results": {"notes": ["VASP then ran HSE06 on seven of the defect's structures and on the perfect cell, with the atoms held. Those are the states that were stable in r²SCAN or might become so, and the hybrid hasn't tested any other charge. The valence-band top is the perfect cell's highest level, moved by r²SCAN's step from its k-point to the true top, and the gap of 5.7 eV is HSE06's by our DFT code. These values leave out spin–orbit coupling, which narrows the ground state's gap by 0.04 eV. The 4f electrons of Tb are held in the core, so any band edge, level or trapping that they would bring is left out.", "The study in r²SCAN has these doubts. At a charge of −1, but for the move of the conduction-band bottom to HSE06's, electrons are bound hardly more deeply than in the perfect crystal, if at all, and may lie on the host. So that charge isn't counted. Whether a charge more negative than 0 is stable isn't known, since that turns on an energy that this method can't give. The hybrid ran only on its structures, so a level beside a charge of −1 isn't settled here either.", "As the Fermi level rises through the gap, the defect's charge seems to go from +3 to +2, then +1, then 0, then −1, then −3. (+3/+2) lies 3.77 eV above the valence-band top and 1.94 eV below the conduction-band bottom. (+2/+1) lies 4.12 eV above the valence-band top and 1.58 eV below the conduction-band bottom. (+1/0) lies 4.70 eV above the valence-band top and 1.01 eV below the conduction-band bottom. (0/−1) isn't settled, and came out 4.98 eV above the valence-band top and 0.73 eV below the conduction-band bottom. (−1/−3) isn't settled, and came out 5.35 eV above the valence-band top and 0.36 eV below the conduction-band bottom. It takes more than one electron at once, but there the charge −2 lies 0.05 eV higher, so near that a negative U isn't shown.", "Counting from the valence-band top, the study from r²SCAN's energies, in the same gap, has (+3/+2) at 3.71 eV; (+2/+1) at 4.07 eV; (+1/0) at 4.73 eV; (0/−1) at 4.97 eV; (−1/−2) at 5.21 eV; (−2/−3) at 5.42 eV. Not all of that study's levels are settled.", "At a charge of +3, it has 6 O at 2.17 to 2.28 Å. At a charge of +2, with one unpaired electron and 35% of the atoms' spin on one Tb, it has 6 O at 2.21 to 2.34 Å. At a charge of +1, it has 8 O at 2.23 to 2.66 Å. At a charge of 0, with one unpaired electron and 76% of the atoms' spin on three Ta, it has 8 O at 2.27 to 2.69 Å. At a charge of −1, with two unpaired electrons and 75% of the atoms' spin on three Ta, it has 8 O at 2.27 to 2.73 Å.", "In r²SCAN another spin lay about as low at a charge of −1. The hybrid wasn't run with that spin, so such a charge may be more stable than it seems here.", "Another form of this crystal is 4 meV per atom lower, so this one may be unstable to a distortion that this supercell can't hold."]}, "run_times": {"this_property": ["Our DFT code, r²SCAN single point (12 atoms, 75 k-points): 6 s on 4 vCPUs (AMD EPYC).", "Our DFT code, HSE06 single point with band energies (12 atoms, 45 k-points, bands at 5 k-points): 50 s on 16 vCPUs (AMD EPYC).", "Our DFT code, r²SCAN single point with band energies (12 atoms, 128 k-points, bands at 4 k-points): 6 s on 4 vCPUs (AMD EPYC).", "Our DFT code, r²SCAN DFPT Γ-point phonons, permittivity and Born charges with their ground state (12 atoms, 75 k-points, 144-point k-mesh for the field's response in a reduced basis, 672-point k-mesh for the sum of the electric susceptibility): 3.7 min on 16 vCPUs (AMD EPYC).", "pydefect, finite-size charge corrections, 27 runs: 2 s each on 4 vCPUs, summing to 54 s.", "Its runs, timed or not, include those on the perfect crystal, and the semilocal search for the defect's structures."]}}